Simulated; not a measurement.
{"formula": "TiNbSi2Sb2", "space_group": "P4mm", "property": "Bader charges", "method": {"name": "r²SCAN, with Bader's analysis of the density", "program": "our DFT code", "known_error": "In our tests on over 100 crystals, our DFT code's and VASP's mean charges of an element differed by 0.01 e in the median, and by about 0.3 e at most, in perchlorates, where our DFT code's match a calculation with all the electrons."}, "notes": ["Sites are numbered by element in the order of the structure's list, and are given only where an element's atoms differ by 0.05 e or more.", "A Bader charge is not an oxidation state: in a salt it's usually smaller, and in an alloy it also counts how the atoms share the space.", "Our own script averages the atoms' charges, and gives any maximum of the density on a bond between two like atoms of a non-metal or metalloid to those atoms.", "Electrons between the atoms, as in an electride, count as an atom's unless the density has a maximum there.", "The values leave out spin–orbit coupling."], "values": {"mean_charges_e": {"Ti": 1.27, "Nb": 0.94, "Si": -0.52, "Sb": -0.59}, "charges_of_unlike_sites_e": {"Sb1": -0.54, "Sb2": -0.64}, "mean_basin_volumes_Å3": {"Ti": 10.5, "Nb": 14.9, "Si": 17.2, "Sb": 24.3}}, "structure": {"cell": {"a": 3.633, "c": 8.222}, "sites": [["Ti", "1a", 0, 0, 0], ["Nb", "1b", 0.5, 0.5, 0.4792], ["Si", "2c", 0.5, 0, 0.2375], ["Sb", "1a", 0, 0, 0.6299], ["Sb", "1b", 0.5, 0.5, 0.8619]], "relaxed_in": "r²SCAN", "starting_structure": "a calculated one from the Open Quantum Materials Database"}, "ground_state": {"method": "r²SCAN", "program": "our DFT code", "energy_above_hull_meV_per_atom": 24, "magnetic_order": "none"}, "run_times": {"this_property": ["Our DFT code, r²SCAN single point with Bader charges (6 atoms, 784 k-points): 21 s on 4 vCPUs (AMD EPYC)."]}}